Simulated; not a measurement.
{"formula": "MgZnSeS", "space_group": "R3m", "property": "point defect", "of": {"defect": "S vacancy"}, "method": {"name": "HSE06 supercell at one k-point, with the atoms held where r²SCAN left them after a search in PBEsol, and corrected for its size", "program": "VASP 6.6.1, with our DFT code for the band gap and the permittivities, and pydefect 0.10.1 for the correction", "known_error": "Seven anion vacancies' levels were 0.5 eV from measured ones on average."}, "notes": ["Charges from +2 to −2 were calculated, in a supercell of 48 atoms whose images lie 10.6 Å apart. There, at one mean-value k-point, away from Γ, VASP relaxed 13 defect structures with PBEsol, and then, with r²SCAN, the best at each charge that the defect held. A relaxation stops, often at its first step in the second functional, once it is predicted to gain under 4 meV more in the first or 8 meV in the second, and that gain is counted. One that runs out of steps may have up to 50 meV left. The size correction (after Kumagai and Oba) uses a static permittivity of 7.6 to 7.9 by axis.", "The remaining notes are on the crystal's structure and ground state.", "The gap in r²SCAN is typically 20 to 30% too narrow, by our tests."], "caution": "Some of these results are doubtful; see the notes after them.", "values": {"host_band_gap_eV": 3.02, "stable_charges": [2, 0], "further_charges_may_be_stable": true, "transition_levels": [{"charges": "+2/0", "above_valence_band_eV": 1.36, "below_conduction_band_eV": 1.66}]}, "structure": {"cell": {"a": 4.011, "c": 19.619}, "sites": [["Mg", "3a", 0, 0, 0], ["Zn", "3a", 0, 0, 0.4923], ["Se", "3a", 0, 0, 0.8683], ["S", "3a", 0, 0, 0.3731]], "relaxed_in": "r²SCAN", "starting_structure": "a calculated one from the Alexandria database"}, "ground_state": {"method": "r²SCAN", "program": "our DFT code", "energy_above_hull_meV_per_atom": 26, "magnetic_order": "none"}, "notes_on_the_results": {"notes": ["VASP then ran HSE06 on four of the defect's structures and on the perfect cell, with the atoms held. Those are the states that were stable in r²SCAN or might become so, and the hybrid hasn't tested any other charge. The valence-band top is the perfect cell's highest level, moved by r²SCAN's step from its k-point to the true top, and the gap of 3.0 eV is HSE06's by our DFT code.", "As the Fermi level rises through the gap, the defect's charge goes from +2 to 0. (+2/0) lies 1.36 eV above the valence-band top and 1.66 eV below the conduction-band bottom. It takes more than one electron at once (negative U), and there the charge +1 lies 0.20 eV higher. No negative state was found to be stable in the gap (though the crossing (0/−1) lies only 0.22 eV inside the conduction band).", "Counting from the valence-band top, the study from r²SCAN's energies, in the same gap, has (+2/0) at 1.30 eV.", "At a charge of +2, its nearest Zn (at first 2.34 Å away) moves about 0.65 Å outwards, and its 3 nearest Mg (at first 2.44 Å away) move about 0.65 Å outwards. At a charge of 0, its nearest Zn (at first 2.34 Å away) moves about 0.6 Å inwards, and its 3 nearest Mg (at first 2.44 Å away) move about 0.2 Å inwards.", "The study in r²SCAN has these doubts, which the hybrid hasn't tested. With the Fermi level at the valence-band top, Se on S's site and a distant vacancy of Se together cost 0.5 eV less, so there this vacancy may turn into such a pair.", "HSE06 often makes so wide a gap too narrow, by a few tenths of an eV or, in the widest, by over 2 eV, so levels may lie further from one edge or both than is given, and one just inside the true gap may be missed."]}, "run_times": {"this_property": ["Our DFT code, r²SCAN single point (4 atoms, 108 k-points): 4 s on 4 vCPUs (AMD EPYC).", "Our DFT code, HSE06 single point (4 atoms, 108 k-points): 11 s on 16 vCPUs (AMD EPYC).", "Our DFT code, r²SCAN single point with band energies (4 atoms, 196 k-points, bands at 4 k-points): 5 s on 4 vCPUs (AMD EPYC).", "Our DFT code, r²SCAN DFPT Γ-point phonons, permittivity and Born charges with their ground state (4 atoms, 196 k-points, further k-points of its own for the field's response): 27 s on 4 vCPUs (AMD EPYC).", "pydefect, finite-size charge corrections, 17 runs: 1 to 3 s each on 4 vCPUs, summing to 31 s.", "Its runs, timed or not, include those on the perfect crystal, and the semilocal search for the defect's structures."]}}